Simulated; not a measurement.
{"formula": "CuRuTeO6", "space_group": "C2/c", "property": "lattice thermal conductivity", "of": {"temperature_K": 600}, "method": {"name": "the phonons' Boltzmann equation with three-phonon, four-phonon and isotope scattering but none by electrons or spins, and wave-like tunnelling between branches, on forces from r²SCAN", "program": "The DFT code, phono3py 4.13 and FourPhonon 1.3, with our own scripts for the force constants", "known_error": "In our test on six metals, against the lattice's part in published calculations that have the electrons' scattering, three came within 15% and three were about 2 to 4 times too high, and four carbides and nitrides that we checked for their high values were 4 to 9 times too high."}, "notes": ["The crystal is taken as perfectly ordered, and any mixing of its elements on one kind of site, as in a solid solution, would usually lower the conductivity, and greatly if their masses differ widely.", "The conductivity is a mean over directions, for the perfect lattice as it is at 0 K, whether or not that survives to this temperature.", "The force constants were fitted to the forces in 20 randomly displaced supercells, without the long-range forces of Born charges, which need a gap.", "The forces are those of the ferromagnetic state that was calculated, at 0 K. Heat that the spins carry is left out, and so is their scattering of phonons. That scattering would lower the lattice's part, above all where the spins are disordered.", "In r²SCAN the crystal has no gap, or one of under 0.1 eV. Heat that electrons carry, which is most of a good metal's, is left out, and so is their scattering of phonons. In our test, InAs, InSb and black phosphorus, whose calculated gaps are under 0.1 eV, came within 13% of their measured conductivities. Cu, TiC and θ-TaN came within 15% of the lattice's part in published calculations that have that scattering, but W was 4 times as high. Al was about 2 to 3.5 times as high as published even without it. TiN, HfN, TaC and NbC, which were checked for their high values, were 4 to 9 times as high as published lattice parts.", "The strongest bonds set the cubic forces' share, which says little of a loosely held atom.", "The carriers' medians are weighted by the heat that each mode carries, and that of the free path needn't be the product of the other two. These medians follow whichever modes still carry the heat, so more scattering can raise them.", "Branches are counted from the lowest at each wavevector.", "The phonons' mesh has 350 wavevectors, and a listed mode's share of the heat is that of all its equivalent wavevectors together. The modes nearest Γ also stand for the longer waves that the mesh misses, so their shares, and those of the lowest frequencies, depend on the mesh. The four-phonon rates are sampled at random, so the lifetime and share of a mode that is scattered mostly that way can be far off.", "Tunnelling between branches is in the conductivity, and is left out of the shares of the heat and of the medians.", "An element's sites are numbered in the order in which the structure lists them.", "The heat capacity and the diffusivity too are the vibrations' alone.", "The supercells' electrons are smeared by 0.2 eV, which weakens any anomaly that comes from the Fermi surface.", "Wavevectors q are in the reciprocal axes of the conventional cell.", "The values leave out spin–orbit coupling.", "The remaining notes are on the crystal's structure and ground state.", "r²SCAN binds monovalent Cu in oxides too weakly against divalent Cu and the metal, by about 0.1 eV for each Cu atom in our test against measurement. So it makes Cu₂O unstable against CuO and Cu, though the real one is stable.", "Without a U, r²SCAN can turn an insulating oxide or halide with moments into a metal.", "The magnetic orders were compared without spin–orbit coupling, which is strong on Ru, and can change which is lowest.", "r²SCAN can give a metal moments that are too large, or that the real one lacks, and can choose the wrong order."], "caution": "Some of these results are doubtful; see the notes after them.", "structure": {"cell": {"a": 5.215, "b": 8.728, "c": 8.913, "beta": 94.05}, "sites": [["Cu", "4a", 0, 0, 0], ["Ru", "4e", 0, 0.3294, 0.25], ["Te", "4e", 0, 0.6646, 0.25], ["O", "8f", 0.1331, 0.4979, 0.134], ["O", "8f", 0.1629, 0.1793, 0.6317], ["O", "8f", 0.1684, 0.1706, 0.1306]], "relaxed_in": "r²SCAN", "starting_structure": "a calculated one from the Alexandria database"}, "values": {"conductivity_W_per_m_K": 2.6, "conductivity_by_axis_W_per_m_K": {"a": 3.0, "b": 3.1, "c": 1.8}, "principal_conductivities_W_per_m_K": [1.7, 3.1, 3.1], "isotopically_pure_conductivity_W_per_m_K": 2.6, "conductivity_in_100_nm_grains_W_per_m_K": 2.3, "conductivity_by_axis_within_one_100_nm_grain_W_per_m_K": {"a": 2.6, "b": 2.6, "c": 1.6}, "frequency_below_which_heat_is_carried_in_100_nm_grains_cm-1": {"50%": 75, "90%": 260}, "percent_of_heat_by_the_lowest_three_branches_in_100_nm_grains": 51, "lattice_thermal_diffusivity_mm2_per_s": 0.77, "isochoric_heat_capacity_MJ_per_m3_K": 3.41, "heat_carriers": {"median_free_path_nm": 9.2, "median_speed_km_per_s": 3.1, "median_lifetime_ps": 2.6, "percent_of_heat_capacity_that_carries_half_the_heat": 0.99}, "frequency_below_which_heat_is_carried_cm-1": {"50%": 67, "90%": 240}, "percent_of_heat_by_frequency_cm-1": {"0 to 50": 32, "50 to 100": 40, "100 to 150": 12, "150 to 200": 4, "200 to 250": 3, "250 to 300": 3, "300 to 350": 2, "over 350": 4}, "percent_of_heat_by_branch": {"1": 15, "2": 28, "3": 13, "4": 10, "5": 7, "6": 2, "7 to 54": 25}, "modes_that_carry_the_most_heat": [{"branch": 2, "at": "q = (0, 1/5, 0)", "equivalent_wavevectors": 2, "frequency_cm-1": 26, "speed_km_per_s": 3.3, "lifetime_ps": 44, "percent_of_heat": 4.4}, {"branch": 2, "at": "q = (1/7, 1/5, 0)", "equivalent_wavevectors": 4, "frequency_cm-1": 42, "speed_km_per_s": 3.4, "lifetime_ps": 15, "percent_of_heat": 3.1}, {"branch": 2, "at": "q = (0, 1/5, 1/5)", "equivalent_wavevectors": 4, "frequency_cm-1": 35, "speed_km_per_s": 4.0, "lifetime_ps": 10, "percent_of_heat": 2.8}, {"branch": 1, "at": "q = (0, 1/5, 1/5)", "equivalent_wavevectors": 4, "frequency_cm-1": 29, "speed_km_per_s": 3.6, "lifetime_ps": 12, "percent_of_heat": 2.7}, {"branch": 2, "at": "q = (1/7, 0, 0)", "equivalent_wavevectors": 2, "frequency_cm-1": 29, "speed_km_per_s": 3.3, "lifetime_ps": 19, "percent_of_heat": 2.5}, {"branch": 3, "at": "q = (0, 1/5, 0)", "equivalent_wavevectors": 2, "frequency_cm-1": 51, "speed_km_per_s": 6.7, "lifetime_ps": 5.2, "percent_of_heat": 2.2}, {"branch": 4, "at": "q = (1/7, 1/5, −1/5)", "equivalent_wavevectors": 4, "frequency_cm-1": 76, "speed_km_per_s": 5.3, "lifetime_ps": 4.5, "percent_of_heat": 2.1}, {"branch": 2, "at": "q = (1/7, 0, −1/5)", "equivalent_wavevectors": 2, "frequency_cm-1": 36, "speed_km_per_s": 3.1, "lifetime_ps": 20, "percent_of_heat": 2.0}], "heat_capacity_weighted_anharmonic_linewidth_percent_of_frequency": 4.7, "cubic_forces_at_classical_thermal_displacements_percent_of_harmonic": 21, "four_phonon_percent_of_heat_carrying_phonons_scattering": 19, "tunnelling_percent_of_conductivity": 19}, "ground_state": {"method": "r²SCAN", "program": "dft", "energy_above_hull_meV_per_atom": 72, "magnetic_order": "ferromagnetic"}, "notes_on_the_results": {"notes": ["The direction of the lowest principal value lies 15° from c.", "The conductivity would be 24% higher without four-phonon scattering, and unchanged in the relaxation-time approximation.", "Our own correction for the longest sound waves, which phono3py's mesh samples poorly, gives 11% of the conductivity.", "The grains' walls are taken to scatter every phonon. The conductivity in grains includes 0.51 W/(m K) of tunnelling, which was calculated again with the walls' scattering added to the modes' widths. The values by axis within one grain include tunnelling.", "Tunnelling isn't calculated again for the mean values without four-phonon scattering and with one isotope of each element, but is held at 0.51 W/(m K).", "By the fitted force constants, the lowest optical mode at Γ is 48 cm⁻¹, moving the atoms mostly along b, with 39% of its kinetic energy on Te, 31% on Ru and 30% on O (11% on O2); and the lowest mode of the waves that double the cell, at q = (0, 0, 1/2), is 29 cm⁻¹, moving the atoms mostly along b, with 35% of its kinetic energy on Te, 28% on Ru, 26% on O and 11% on Cu. Under 40 cm⁻¹ the fit can be off by tens of cm⁻¹, and can hide a weak instability. A mode can be low because its atoms are heavy, so these shares needn't show which atom is held most loosely.", "At 600 K its phonons are strongly damped. Heat then also shifts their frequencies, which is left out, and can change the value by a third or more.", "A separate calculation of its harmonic spectrum, by frozen waves, found no imaginary mode at its own wavevectors.", "The remaining notes are on the crystal's structure and ground state.", "The crystal's relaxation began in space group P-31c with 18 atoms in the primitive cell, and didn't keep that symmetry."]}, "run_times": {"this_property": ["Drawing of randomly displaced supercells: 7 s on 4 vCPUs (AMD EPYC).", "r²SCAN single point, 16 runs (spin-polarised): from 6.2 min (360 atoms, 2×2×2 k-mesh) to 35 min (360 atoms, 18 k-points) on 32 vCPUs, summing to 3.7 h.", "r²SCAN single point, 8 runs (spin-polarised): from 5.8 min (288 atoms, 6 k-points) to 14 min (288 atoms, 2×2×2 k-mesh) on 16 vCPUs, summing to 75 min.", "phono3py and FourPhonon, phonon Boltzmann transport with three-phonon scattering and randomly sampled four-phonon processes, after a fit of force constants to given forces (18 atoms, 350 three-phonon q-points): 3.7 min on 16 vCPUs (AMD EPYC).", "Together these used 138 vCPU-hours."]}}